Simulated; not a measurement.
{"formula": "Sr3(BO3)P", "space_group": "P6_3/mmc", "property": "dielectric response", "method": {"name": "r²SCAN perturbation theory, at 0 K", "program": "dft", "known_error": "In our tests against measurements, in r²SCAN, electronic permittivities of main-group and closed-shell compounds were typically 4% too high (65 crystals), and static ones under 20 were 4% off (85, mostly measured at room temperature)."}, "notes": ["The indices and the reflectance, at normal incidence, hold well below the gap and above the vibrations, and the polarisability is by Clausius and Mossotti's relation. A single permittivity is a mean over directions, and the single index and the reflectance follow from the mean electronic permittivity. The principal indices are listed lowest first, and the birefringence is their spread.", "Tensors have x along a and y in the plane of a and b, and a Born tensor is that of the atom at its site's listed position, with a row for each direction of the field. An element's sites are numbered in the structure's order.", "The listed frequencies are harmonic, at Γ and transverse, with each degenerate set given once. Stability away from Γ wasn't calculated.", "The remaining notes are on the crystal's structure and ground state.", "The gap in r²SCAN is typically 20 to 30% too narrow, by our tests."], "values": {"static_permittivity": 11.9, "electronic_permittivity": 4.39, "ionic_permittivity": 7.48, "refractive_index": 2.09, "principal_refractive_indices": [2.037, 2.122, 2.122], "birefringence": 0.085, "reflectance_below_the_gap": 0.125, "electronic_polarisability_Å3_per_formula_unit": 19.3, "static_permittivity_tensor": [[12.6, 0, 0], [0, 12.6, 0], [0, 0, 10.5]], "electronic_permittivity_tensor": [[4.5, 0, 0], [0, 4.5, 0], [0, 0, 4.15]], "born_charges_e": [{"site": "Sr1", "mean": 2.38, "tensor": [[2.25, 0, 0], [0, 2.25, 0], [0, 0, 2.62]]}, {"site": "Sr2", "mean": 2.32, "tensor": [[2.33, 0, 0], [0, 2.33, 0], [0, 0, 2.32]]}, {"site": "B", "mean": 2.26, "tensor": [[3.11, 0, 0], [0, 3.11, 0], [0, 0, 0.58]]}, {"site": "P", "mean": -2.7, "tensor": [[-2.78, 0, 0], [0, -2.78, 0], [0, 0, -2.55]]}, {"site": "O", "mean": -2.19, "tensor": [[-2.07, 0, 0], [0, -2.75, 0], [0, 0, -1.77]]}], "infrared_active_frequencies_cm-1": [128, 145, 156, 195, 222, 257, 593, 733, 1254], "permittivity_that_each_adds": [0.02, 0.0, 3.27, 1.88, 1.86, 0.16, 0.03, 0.05, 0.22], "other_optical_frequencies_cm-1": [62, 85, 89, 118, 138, 152, 152, 154, 180, 201, 201, 221, 221, 223, 258, 312, 594, 749, 950, 950, 1254], "highest_polar_longitudinal_frequency_cm-1": 1300}, "structure": {"cell": {"a": 5.262, "c": 12.742}, "sites": [["Sr", "2b", 0, 0, 0.25], ["Sr", "4f", "1/3", "2/3", 0.6009], ["B", "2c", "1/3", "2/3", 0.25], ["P", "2a", 0, 0, 0], ["O", "6h", 0.4845, 0.969, 0.25]], "relaxed_in": "r²SCAN", "starting_structure": "a measured one from the Crystallography Open Database"}, "ground_state": {"method": "r²SCAN", "program": "dft", "energy_above_hull_meV_per_atom": 0, "magnetic_order": "none"}, "notes_on_the_results": {"notes": ["Of the 7.48 that the ions add to the mean permittivity, 3.27 comes from the vibration at 156 cm⁻¹ (kinetic energy 83% P and 17% Sr), 1.88 from that at 195 cm⁻¹ (62% P, 21% Sr and 14% O) and 1.86 from that at 222 cm⁻¹ (67% O, 20% Sr and 12% B). The polar vibrations' mean frequency, weighted by what each adds and taken over inverse squares, is 183 cm⁻¹.", "The lowest optical vibration's kinetic energy is 80% Sr and 16% O, and the highest one's 75% B and 25% O.", "The structure's symmetry forbids piezoelectricity."]}, "run_times": {"this_property": ["r²SCAN DFPT Γ-point phonons, permittivity and Born charges with their ground state (16 atoms, 75 k-points, 144-point k-mesh for the field's response in a reduced basis): 3.0 min on 16 vCPUs (AMD EPYC)."]}}